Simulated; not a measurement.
{"formula": "Sn2OF2", "space_group": "C2/m", "property": "orbital make-up of the electronic states", "method": {"name": "r²SCAN+rVV10, with Löwdin's projections of the states", "program": "our DFT code", "known_error": "In our tests on 61 crystals, our DFT code and VASP agreed within 0.05 eV on a centre and 1 point on a share nine times in ten, but another choice of orbitals often changes a share by 10 to 60% of itself, and typically moves a centre by 0.1 eV, or by 0.3 for an early metal's d and 0.7 for a metal's p."}, "notes": ["Our DFT code projects the states on free atoms' orbitals, made orthogonal by Löwdin's method, and our own script averages over energy, so counts and shares are approximate.", "A shell's centre is the mean energy of the middle 80% of its filled states, over all its element's atoms, and its marks are the means around their 10% and 90% points. Its count includes its share of the bonds, so a formally empty shell has one too.", "What a shell has below the lowest energy that is counted, as in the 2s bands of N, O and F, is left out, so its count can be short.", "Energies are from the valence-band top, and states are counted down to −12 eV, or −17 for Sn 5s. A shell may have gaps between its marks, so its centre is a mean and needn't be a level. Weight in a distant band can pull a mark far out, and the centre too.", "The shares of the highest filled and the lowest empty state are means over any states that are degenerate with them. Those within 0.3 eV can differ, since a flatter band nearby can outweigh that state.", "The rest of the states lies in shells that aren't named, such as most elements' outer s, or in no orbital, as between the atoms.", "These states are calculated without spin–orbit coupling, which would split Sn 5p.", "The remaining notes are on the crystal's structure and ground state.", "The gap in r²SCAN+rVV10 is typically 20 to 30% too narrow, by our tests."], "caution": "The crystal's structure or ground state is in some doubt; see the notes after the results.", "values": {"filled_shells": {"Sn 5s": {"electrons_per_atom": 1.6, "centre_eV": -4.04, "lower_mark_eV": -7.9, "upper_mark_eV": -0.4}, "Sn 5p": {"electrons_per_atom": 1.1, "centre_eV": -3.36, "lower_mark_eV": -6.2, "upper_mark_eV": -0.5}, "O 2p": {"electrons_per_atom": 5.0, "centre_eV": -3.65, "lower_mark_eV": -7.0, "upper_mark_eV": -1.6}, "F 2p": {"electrons_per_atom": 5.6, "centre_eV": -4.9, "lower_mark_eV": -6.9, "upper_mark_eV": -3.3}}, "shares_within_0.3_eV_of_the_valence_band_top_percent": {"Sn 5s": 47, "Sn 5p": 23, "O 2p": 17, "F 2p": 11, "the rest": 1}, "shares_within_0.3_eV_of_the_conduction_band_bottom_percent": {"Sn 5p": 77, "F 2p": 5, "O 2p": 3, "Sn 5s": 2, "the rest": 13}, "shares_of_the_highest_filled_state_percent": {"Sn 5s": 49, "Sn 5p": 25, "O 2p": 16, "F 2p": 9, "the rest": 1}, "shares_of_the_lowest_empty_state_percent": {"Sn 5p": 84, "O 2p": 2, "Sn 5s": 1, "F 2p": 1, "the rest": 13}}, "structure": {"cell": {"a": 9.216, "b": 7.872, "c": 5.013, "beta": 97.35}, "sites": [["Sn", "4g", 0, 0.2083, 0], ["Sn", "4i", 0.2881, 0, 0.486], ["O", "4i", 0.1071, 0, 0.1987], ["F", "8j", 0.1768, 0.1816, 0.7046]], "relaxed_in": "r²SCAN+rVV10", "starting_structure": "a measured one from the Crystallography Open Database"}, "ground_state": {"method": "r²SCAN+rVV10", "program": "our DFT code", "energy_above_hull_meV_per_atom": 12, "magnetic_order": "none"}, "notes_on_the_results": {"notes": ["The remaining notes are on the crystal's structure and ground state.", "Learned potentials relaxed some other structures of this formula and put them higher, and DFT didn't calculate them, so one may still be lower."]}, "run_times": {"this_property": ["Our DFT code, r²SCAN+rVV10 single point with density of states (10 atoms, 5×5×5 k-mesh, 1,100-point k-mesh for the density of states): 17 s on 16 vCPUs (AMD EPYC)."]}}